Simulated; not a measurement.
{"formula": "C14H17N3", "space_group": "P-1", "property": "relaxed structure and formation energy", "method": {"name": "r²SCAN+rVV10", "program": "dft", "known_error": "On molecular and organic crystals with hydrogen in our tests, none with a Hubbard U, it put 14 formation energies 0.1 eV per atom below their measured enthalpies, and made volumes 5% too small, on average. Its competing phases and elements may have used any of our builds. Put on one zero, their energies agreed within 0.13 meV per atom in nine of ten, but about one magnetic run in fifty ended in another state."}, "notes": ["The hull is built from a list of measured and predicted phases of these elements, in the same method. Most of those were relaxed by a learned potential and then loosely by DFT, which in a few left the potential's cell as it was.", "The formation energy leaves out zero-point energy, which matters with so much hydrogen.", "The cohesive energy is relative to free atoms, and not to free molecules.", "An organic compound can lie far above the hull and still keep, since its bonds change only over high barriers.", "The groups are judged by their atoms' distances, and leave out bonds to metals.", "A label such as C1 counts that element's sites, in the structure's order.", "The formation energy is relative to graphite, H₂ molecules and N₂ molecules.", "Our list of phases has no other structure of this formula, so none was compared.", "In a crystal of molecules, the gap in r²SCAN+rVV10 was typically 35 to 45% narrower than by G₀W₀ in our tests."], "structure": {"cell": {"a": 7.443, "b": 8.746, "c": 9.918, "alpha": 79.48, "beta": 84.41, "gamma": 80.1}, "sites": [["C", "2i", 0.0457, 0.2709, 0.4866], ["C", "2i", 0.0487, 0.86, 0.7238], ["C", "2i", 0.1024, 0.924, 0.8407], ["C", "2i", 0.1192, 0.7911, 0.4965], ["C", "2i", 0.1601, 0.2635, 0.37], ["C", "2i", 0.1616, 0.857, 0.6064], ["C", "2i", 0.1952, 0.3357, 0.03], ["C", "2i", 0.1961, 0.7301, 0.2622], ["C", "2i", 0.2355, 0.1906, 0.1397], ["C", "2i", 0.2378, 0.7903, 0.3747], ["C", "2i", 0.2831, 0.4648, 0.7897], ["C", "2i", 0.316, 0.3181, 0.899], ["C", "2i", 0.3372, 0.3243, 0.355], ["C", "2i", 0.396, 0.8605, 0.3595], ["H", "2i", 0.0089, 0.0295, 0.8608], ["H", "2i", 0.0881, 0.3221, 0.5675], ["H", "2i", 0.0519, 0.3534, 0.0067], ["H", "2i", 0.1059, 0.8375, 0.9355], ["H", "2i", 0.1404, 0.4892, 0.7636], ["H", "2i", 0.2156, 0.4403, 0.0687], ["H", "2i", 0.2376, 0.9568, 0.8142], ["H", "2i", 0.2207, 0.0846, 0.1014], ["H", "2i", 0.2839, 0.9101, 0.5999], ["H", "2i", 0.2893, 0.2163, 0.8586], ["H", "2i", 0.3128, 0.5679, 0.8263], ["H", "2i", 0.3475, 0.381, 0.4422], ["H", "2i", 0.3495, 0.4096, 0.2609], ["H", "2i", 0.3755, 0.174, 0.1692], ["H", "2i", 0.3694, 0.4517, 0.6955], ["H", "2i", 0.4513, 0.2274, 0.3537], ["H", "2i", 0.4603, 0.2936, 0.9221], ["N", "2i", 0.1132, 0.1977, 0.2655], ["N", "2i", 0.16, 0.6826, 0.1675], ["N", "2i", 0.4744, 0.0791, 0.6521]], "relaxed_in": "r²SCAN+rVV10", "before_relaxation": {"source": "a measured one from the Crystallography Open Database", "space_group": "P-1", "cell": {"a": 7.602, "b": 9.001, "c": 9.906, "alpha": 79.04, "beta": 84.02, "gamma": 80.82}, "sites": [["C", "2i", 0.0382, 0.2679, 0.4905], ["C", "2i", 0.049, 0.861, 0.7197], ["C", "2i", 0.0979, 0.9261, 0.8369], ["C", "2i", 0.1236, 0.7943, 0.4922], ["C", "2i", 0.1523, 0.2627, 0.3746], ["C", "2i", 0.1618, 0.859, 0.603], ["C", "2i", 0.192, 0.3361, 0.0323], ["C", "2i", 0.2022, 0.7324, 0.2586], ["C", "2i", 0.2313, 0.1948, 0.1425], ["C", "2i", 0.2409, 0.7946, 0.3712], ["C", "2i", 0.2833, 0.465, 0.7911], ["C", "2i", 0.317, 0.3248, 0.903], ["C", "2i", 0.3262, 0.3247, 0.3607], ["C", "2i", 0.3968, 0.8656, 0.3553], ["H", "2i", 0.0106, 0.0121, 0.8522], ["H", "2i", 0.0681, 0.3138, 0.5599], ["H", "2i", 0.0692, 0.3466, 0.0093], ["H", "2i", 0.1009, 0.8494, 0.9189], ["H", "2i", 0.1622, 0.4773, 0.7667], ["H", "2i", 0.2065, 0.4263, 0.0679], ["H", "2i", 0.2134, 0.9586, 0.8148], ["H", "2i", 0.221, 0.1048, 0.105], ["H", "2i", 0.2668, 0.9016, 0.5964], ["H", "2i", 0.3014, 0.2348, 0.8675], ["H", "2i", 0.3026, 0.5539, 0.8247], ["H", "2i", 0.3326, 0.3742, 0.4374], ["H", "2i", 0.334, 0.3972, 0.2764], ["H", "2i", 0.3535, 0.1864, 0.1664], ["H", "2i", 0.3636, 0.4522, 0.7114], ["H", "2i", 0.4233, 0.2424, 0.3593], ["H", "2i", 0.4397, 0.3124, 0.9269], ["N", "2i", 0.1093, 0.1981, 0.2693], ["N", "2i", 0.169, 0.6835, 0.1663], ["N", "2i", 0.4777, 0.074, 0.6569]]}}, "values": {"formation_energy_eV_per_atom": -0.038, "energy_above_hull_meV_per_atom": 166, "cohesive_energy_eV_per_atom": 4.8, "band_gap_eV": 2.84, "gap_is_direct": true, "least_direct_gap_eV": 2.84, "density_g_per_cm3": 1.21, "volume_Å3_per_atom": 9.17, "magnetic_order": "none", "covalent_groups_of_non_metals_per_formula_unit": {"C14H17N3": 1}, "dimensions_of_bonding": 0, "is_polar": false, "nearest_neighbours_Å": {"C–H": 1.08, "C–N": 1.16, "C–C": 1.37}, "neighbours": {"C1 and C6": "1 H at 1.08 Å and 2 C at 1.37 to 1.41 Å (C–C–C 121 to 122°)", "C2 and C5": "2 C at 1.37 to 1.49 Å and 1 N at 1.37 Å", "C3, C11 and C13": "3 H at 1.09 Å and 1 C at 1.49 to 1.52 Å", "C4 and C10": "3 C at 1.40 to 1.43 Å", "C7 and C12": "2 H at 1.09 to 1.10 Å (106 to 107° apart) and 2 C at 1.52 Å (C–C–C 111 to 112°)", "C8 and C14": "1 N at 1.16 Å and 1 C at 1.40 Å (N–C–C 179°)", "C9": "2 H at 1.09 Å (106° apart), 1 N at 1.48 Å and 1 C at 1.52 Å (N–C–C 113°)", "H1, H2, H3, H4, H5, H6, H7, H8, H9, H10, H11, H12, H13, H14, H15, H16 and H17": "1 C at 1.08 to 1.10 Å", "N1": "3 C (2 at 1.37 and 1 at 1.48 Å)", "N2 and N3": "1 C at 1.16 Å"}, "lowest_mixture_of_other_formulas": [{"formula": "NH3", "space_group": "P2_13", "share_of_atoms": 0.353, "formation_energy_eV_per_atom": -0.365, "structure_is_from": "the Materials Project"}, {"formula": "C", "share_of_atoms": 0.353}, {"formula": "CH4", "space_group": "I-43m", "share_of_atoms": 0.294, "formation_energy_eV_per_atom": -0.258, "structure_is_from": "the Materials Project"}], "energy_above_that_mixture_meV_per_atom": 166}, "measured": ["Measured at 298 K: a = 7.602 Å, b = 9.001 Å, c = 9.906 Å, α = 79.04°, β = 84.02° and γ = 80.82° (Lei et al., Journal of Materials Chemistry C, 2017; COD 7236718). The relaxed volume is 4.8% smaller. In the measured cell, the relaxed fractional coordinates put every atom but H within 0.10 Å of its measured place, and every H within 0.24 Å. A measured place of H is often rough, above all where it was found with X-rays, which hardly see H and put it too near the atom that it is bonded to."], "notes_on_the_results": {"notes": ["DFT reaches this structure both by itself and after a learned potential has taken the relaxation's first steps. No distortion of lower symmetry was looked for, except any that an order of spins or orbitals brings, so the crystal may be unstable against one.", "The strongest bonds, judged by their lengths, form separate C₁₄H₁₇N₃ groups, and the shortest contact between those is H–H at 2.17 Å. Between atoms other than H it is C–N at 3.35 Å.", "No moments survive from a start with parallel spins.", "The band gap is direct, at the zone-boundary point k = (0, 0, 0.5). Here k is in the reciprocal axes of the conventional cell."]}, "run_times": {"relaxation_and_ground_state": ["The learned potential PET-MAD, first guess at the structure, which DFT may not use (68 atoms): 52 s on 4 vCPUs (AMD EPYC).", "r²SCAN+rVV10 single point, 2 runs (68 atoms, 18 k-points, spin-polarised): 13 to 16 s each on 16 vCPUs.", "r²SCAN+rVV10 relaxation, 4 runs (68 atoms): from 8 s (18 k-points, 2 steps) to 71 s (18 k-points, 14 steps) on 16 vCPUs, summing to 2.1 min.", "r²SCAN+rVV10 single point with band energies, 2 runs (68 atoms, 18 k-points): 19 s (bands at 46 k-points) and 25 s (bands at 96 k-points) on 16 vCPUs (AMD EPYC).", "Together these used 57 vCPU-minutes."]}}